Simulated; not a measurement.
{"formula": "C24H22Cl2N4O6", "space_group": "P-1", "property": "band gap under pressure", "method": {"name": "r²SCAN+rVV10, from cells of slightly less and more volume with the shape and atoms relaxed, at 0 K", "program": "dft", "known_error": "In our tests of r²SCAN on nine mostly stiff crystals without moments, the gap's dE/d ln V was on average 1.0 eV from the measured one and its dE/dP 7 meV per GPa, though a soft crystal's error per GPa can be many times that."}, "notes": ["Its molecules, chains or layers are only weakly bound to one another, so the modulus, and any slope per GPa, is rough."], "caution": "Some of these results are doubtful; see the notes after them.", "values": {"gap_slope_with_pressure_meV_per_GPa": -56.4, "gap_slope_with_log_volume_eV": 0.91, "least_direct_gap_slope_with_log_volume_eV": 0.87, "hydrostatic_bulk_modulus_GPa": 16.2}, "structure": {"cell": {"a": 4.9, "b": 8.575, "c": 13.45, "alpha": 97.77, "beta": 92.02, "gamma": 101.84}, "sites": [["C", "2i", 0.0435, 0.4625, 0.2843], ["C", "2i", 0.0285, 0.3322, 0.5731], ["C", "2i", 0.0801, 0.3976, 0.6742], ["C", "2i", 0.1684, 0.5062, 0.8772], ["C", "2i", 0.1546, 0.2095, 0.5324], ["C", "2i", 0.2585, 0.3367, 0.7346], ["C", "2i", 0.3005, 0.0077, 0.0757], ["C", "2i", 0.3568, 0.7338, 0.6858], ["C", "2i", 0.3343, 0.1513, 0.5937], ["C", "2i", 0.3875, 0.2135, 0.6945], ["C", "2i", 0.3887, 0.8633, 0.0496], ["C", "2i", 0.3938, 0.1447, 0.03], ["H", "2i", 0.1107, 0.6211, 0.4739], ["H", "2i", 0.1091, 0.3534, 0.1357], ["H", "2i", 0.114, 0.1609, 0.4534], ["H", "2i", 0.2021, 0.5464, 0.9575], ["H", "2i", 0.2673, 0.487, 0.3048], ["H", "2i", 0.4009, 0.8573, 0.6698], ["H", "2i", 0.4373, 0.7348, 0.7629], ["H", "2i", 0.4388, 0.355, 0.8812], ["H", "2i", 0.4351, 0.0561, 0.5627], ["H", "2i", 0.4624, 0.6608, 0.6331], ["H", "2i", 0.4709, 0.8297, 0.2574], ["O", "2i", 0.0614, 0.6791, 0.6738], ["O", "2i", 0.3034, 0.7374, 0.0869], ["O", "2i", 0.3186, 0.2759, 0.0485], ["N", "2i", -0.0025, 0.5681, 0.8249], ["N", "2i", 0.3048, 0.3997, 0.8362], ["Cl", "2i", 0.0618, 0.0164, 0.1677]], "relaxed_in": "r²SCAN+rVV10", "starting_structure": "a measured one from the Crystallography Open Database"}, "ground_state": {"method": "r²SCAN+rVV10", "program": "dft", "energy_above_hull_meV_per_atom": 276, "band_gap_eV": 1.64, "magnetic_order": "none"}, "notes_on_the_results": {"notes": ["With 2% less and more volume (steps of 0.02 in ln V), and the shape and atoms relaxed, the pressure changes by +0.35 and −0.29 GPa, which is a bulk modulus of 16.2 GPa. Each 1% of volume changes a by 0.56%, b by 0.15% and c by 0.21%, and the angles too.", "The r²SCAN+rVV10 gap changes by −19 meV when squeezed and by +18 meV when stretched, so dE/d ln V is 0.91 eV and dE/dP is −56.4 meV per GPa.", "The least direct gap changes by −18 meV when squeezed and by +17 meV when stretched, so its dE/d ln V is 0.87 eV and its dE/dP is −53.8 meV per GPa.", "A slope of under 1 eV in the volume is within the method's error, so even its sign is unsure.", "The remaining notes are on the crystal's structure and ground state.", "In our tests on crystals of molecules, so narrow a gap in r²SCAN+rVV10 was typically 25 to 40% narrower than HSE06's, which may itself be too narrow."]}, "run_times": {"this_property": ["r²SCAN+rVV10 relaxation in a fixed cell, 11 runs (58 atoms, 96 k-points): from 55 s (1 step) to 4.0 min (10 steps) on 16 vCPUs, summing to 25 min.", "r²SCAN+rVV10 single point with band energies, 3 runs (58 atoms, 20 k-points, bands at 62 k-points): 12 to 41 s each on 16 vCPUs, summing to 71 s.", "Together these used 7.1 vCPU-hours."]}}